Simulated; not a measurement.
{"material": "amorphous SiO₂/largely crystalline HfO₂ with an oxide layer of 50% Gd and 50% Sc, at 3.6×10¹⁴ cations/cm²", "family": "thinner and thicker dipole layers between amorphous silica and largely crystalline hafnia", "design": {"dopant": "Gd", "codopant": "Sc", "share": 50, "cations": 4}, "added_cations_1e14_per_cm2": {"Gd": 1.81, "Sc": 1.81}, "method": "Learned potentials made this structure. NEP89 quenched the two films, and PET-MAD relaxed them, and then, with every mass set to 25 u, melted the middle of the stack at 5000 K, held it at 3200 K for 4.5 ps, cooled it to 1400 K in 9 ps and then to 100 K, and relaxed it. r²SCAN in VASP at 420 eV (PAW, Γ point, dipole correction) then relaxed it for up to 12 steps, towards 0.12 eV/Å. Atoms tagged 0 stayed where the potentials put them, and those tagged 2 moved as one body. A threshold shift is the vacuum step of a blank, which is the same stack with a layer of HfO₂, less this stack's. The learned potential is poor for open 4f shells, so it melted Y in place of Gd, and only the DFT relaxation tells the two apart. There Gd is trivalent, with its 4f electrons held in the core, so their levels are left out of the gap. Our DFT code has no PAW file of Eu, Gd or Yb with 4f in the core, so VASP calculated these cells. The undoped ones are our DFT code's. The blank's layer has as many cations as this one. What HSE06 adds to the blank is taken from a blank with eight. No cell was tested for whether bonds still join the silica to the hafnia.", "check_against_measurements": "At this dose the method failed its check. With La, Al and Y, mean shifts from the blank were 0.165 V off, where predicting no shift gives 0.166, though the three came out in the measured order. From the stack with no layer, which wasn't the check's zero, they were 0.05 V off. The measured values were interpolated or scaled from other doses, and the other elements and quantities are unchecked at this one. Measured with Gd alone, in other stacks: about −0.35 V from a cap of unknown dose, though +0.11 V without the gate's silicon overlayer (Caraveo-Frescas et al., Applied Physics Letters, 2012). Measured with Sc alone, in other stacks: −0.05 V for a whole film of its oxide, with fixed charge taken out (Adachi et al., ECS Transactions 11(4), 157, 2007).", "limits": "There is no silicon channel, gate metal or fixed charge, and the layer was put at the interface by hand. The potentials have no explicit long-range electrostatics. PET-MAD's energies favour large dipoles more than r²SCAN's do, so it probably exaggerates differences between layers. The slab's free faces can set its gap. The melt's height is fixed by an assumed volume for each oxide, which the added thickness mostly repeats.", "note": "This is one small glass. Its step scatters from glass to glass by 0.6 to 1.2 V, depending on the layer, so only the mean of many is a prediction. A state's shares are of its weight inside VASP's PAW spheres, and another division would give other shares.", "zero_of_the_shifts": "The blank only adds HfO₂ to HfO₂, which should shift nothing, yet its vacuum step lies 0.21 ± 0.05 V from that of the stack with no layer, for an unknown cause. So the zero of these shifts is unsure by about that much, and those from the blank were mostly more negative than the measured ones. This layer's mean shift is negative from the blank and positive from the stack with no layer, so the calculation doesn't show which way it moves a threshold.", "threshold_shift_of_all_cells_V": {"mean": -0.132, "standard_error": 0.083, "cells": 128, "mean_from_the_stack_with_no_layer": 0.081}, "r2SCAN": {"vacuum_step_hafnia_less_silica_eV": -2.647, "slab_gap_eV": 3.411, "highest_filled_state_shares": {"Si": 0.01, "O": 0.98, "Hf": 0.0, "Sc": 0.01, "Gd": 0.0}, "lowest_empty_state_shares": {"Si": 0.0, "O": 0.13, "Hf": 0.87, "Sc": 0.0, "Gd": 0.0}, "threshold_shift_V": 1.245, "largest_force_left_eV_per_angstrom": 0.093, "dopants": {"Gd": {"effective_coordination_number": 4.33, "oxygen_bond_angstrom": 2.257, "share_of_its_oxygens_on_Si": 0.44, "share_of_its_oxygens_on_Hf": 0.67}, "Sc": {"effective_coordination_number": 4.57, "oxygen_bond_angstrom": 2.069, "share_of_its_oxygens_on_Si": 0.7, "share_of_its_oxygens_on_Hf": 0.5}}, "Si_O_Si_bridges": 41, "oxygens_on_one_Si": 14, "O_O_bonds": 0}, "structure_from_the_learned_potentials": {"cell_angstrom": [10.5, 10.5, 28.0], "elements": "Si O O Si Si Si Si O O Si Si O Si O O O O O O Si O O Si O O O O Si O Si O Si O O O O O O Si O O O Si O Si O Si Si O Si O Si Si O O Si O O O O O O O Si O Si O O O O O O O O O Hf Hf Hf O O O Hf O Hf O Hf O Hf Hf Hf O O O Hf O O Hf Hf O O Hf Hf O O O Hf O O Hf O O Hf O O O O O Hf Hf O O Hf O O Hf O O Hf Hf O O O O O O O O O O O Hf O O O Sc O O O O O Gd Gd Sc O", "tags": "0001100000110101011101100110010111110111010011111000110111100100101010101212122222122221221121121121212111221112112121221122122221112112112111221111111111", "positions_angstrom": [[0.76, 0.581, 6.034], [4.452, 4.374, 8.2], [8.65, 3.185, 6.923], [4.935, 4.897, 11.985], [9.169, 4.474, 10.693], [4.683, 7.5, 6.734], [5.706, 1.906, 6.127], [0.191, 9.733, 6.741], [2.17, 0.05, 5.382], [8.631, 1.666, 6.334], [7.274, 6.672, 10.767], [4.327, 7.893, 10.579], [9.533, 9.768, 7.884], [0.727, 6.215, 16.924], [4.379, 6.017, 6.121], [2.161, 7.373, 13.769], [1.183, 1.844, 6.96], [1.634, 0.43, 10.369], [10.346, 3.958, 11.678], [0.924, 3.129, 12.564], [5.341, 3.475, 5.862], [5.584, 9.994, 9.464], [7.23, 3.299, 12.54], [3.704, 10.429, 7.637], [3.813, 7.754, 8.09], [3.093, 0.568, 12.549], [6.994, 8.241, 11.019], [9.352, 4.511, 7.527], [2.787, 3.875, 6.223], [3.614, 6.85, 14.246], [4.206, 8.718, 5.743], [7.694, 0.898, 14.33], [10.127, 9.798, 9.356], [7.641, 4.636, 16.249], [5.344, 9.751, 12.184], [7.629, 6.923, 14.739], [7.197, 1.58, 5.584], [7.87, 3.556, 11.065], [3.243, 4.451, 9.324], [6.18, 5.768, 11.488], [8.646, 0.603, 7.577], [3.981, 4.382, 10.782], [1.56, 3.396, 7.171], [2.054, 3.38, 8.716], [3.148, 7.489, 9.516], [4.301, 5.884, 13.13], [8.047, 5.343, 14.836], [2.785, 1.271, 11.118], [1.833, 8.374, 9.759], [7.62, 7.162, 7.882], [9.89, 1.242, 5.341], [4.726, 0.668, 8.667], [5.545, 9.01, 10.798], [1.393, 4.087, 13.834], [8.622, 8.436, 7.879], [0.859, 9.523, 10.348], [6.992, 6.534, 9.198], [3.953, 1.428, 9.936], [5.605, 3.508, 12.564], [9.582, 4.357, 9.123], [0.354, 4.46, 6.892], [0.292, 9.134, 11.796], [4.675, 0.869, 5.407], [4.265, 4.461, 6.576], [2.117, 2.715, 11.535], [3.661, 10.243, 6.012], [2.609, 5.95, 9.442], [8.454, 5.859, 7.298], [9.67, 5.367, 15.129], [5.608, 1.663, 7.744], [8.755, 6.035, 11.046], [6.298, 7.531, 6.995], [10.464, 3.22, 17.031], [6.549, 1.523, 22.657], [5.943, 8.51, 18.901], [5.11, 1.522, 21.131], [4.079, 1.435, 17.202], [10.366, 5.017, 21.127], [6.223, 10.27, 20.844], [8.993, 5.016, 22.595], [3.697, 6.777, 20.651], [10.361, 1.521, 21.128], [6.177, 0.524, 14.63], [5.108, 8.523, 21.137], [3.695, 10.275, 20.648], [7.696, 10.27, 22.229], [8.955, 3.261, 20.643], [1.52, 6.685, 18.676], [7.699, 6.769, 22.229], [7.699, 3.266, 22.227], [0.672, 8.542, 18.972], [0.119, 5.012, 19.038], [3.737, 8.527, 22.609], [9.416, 5.151, 17.256], [5.378, 5.069, 19.011], [8.949, 6.771, 20.644], [1.429, 10.371, 18.449], [6.809, 10.42, 18.595], [1.297, 8.522, 22.656], [8.476, 7.089, 17.423], [2.446, 6.771, 22.233], [6.556, 3.325, 18.601], [6.232, 3.27, 20.836], [7.911, 4.84, 18.727], [8.457, 1.766, 15.491], [1.428, 3.271, 18.552], [0.982, 3.269, 20.836], [6.554, 5.018, 22.657], [9.355, 1.332, 17.158], [10.384, 8.127, 15.06], [2.611, 1.578, 18.627], [2.448, 3.269, 22.23], [0.614, 0.431, 16.626], [5.532, 10.332, 17.085], [0.975, 6.771, 20.843], [3.241, 7.174, 17.816], [0.973, 10.272, 20.842], [6.843, 6.602, 18.571], [2.444, 10.272, 22.233], [8.989, 8.521, 22.599], [5.596, 6.647, 17.022], [4.532, 8.467, 16.987], [3.739, 1.522, 22.605], [3.704, 3.268, 20.648], [3.993, 5.079, 17.284], [6.224, 6.772, 20.845], [1.302, 5.019, 22.656], [10.36, 8.522, 21.129], [5.115, 5.019, 21.132], [7.845, 1.768, 18.427], [2.692, 3.374, 16.864], [8.347, 9.94, 17.286], [8.945, 10.272, 20.642], [2.632, 4.919, 18.789], [3.363, 1.121, 15.391], [6.549, 8.52, 22.659], [5.197, 3.272, 17.134], [3.264, 5.812, 15.495], [1.296, 1.525, 22.657], [5.44, 1.49, 19.035], [8.606, 8.383, 15.696], [0.102, 1.474, 18.998], [3.742, 5.02, 22.601], [8.989, 1.516, 22.602], [1.01, 6.168, 14.881], [7.768, 4.453, 13.547], [4.346, 8.231, 14.92], [8.644, 10.011, 14.295], [0.491, 1.729, 13.387], [3.107, 9.827, 17.535], [1.541, 2.384, 15.273], [0.368, 9.875, 13.655], [4.515, 10.388, 13.785], [7.717, 1.825, 12.986]]}, "structure_after_r2SCAN": {"cell_angstrom": [10.5, 10.5, 28.0], "elements": "Si O O Si Si Si Si O O Si Si O Si O O O O O O Si O O Si O O O O Si O Si O Si O O O O O O Si O O O Si O Si O Si Si O Si O Si Si O O Si O O O O O O O Si O Si O O O O O O O O O Hf Hf Hf O O O Hf O Hf O Hf O Hf Hf Hf O O O Hf O O Hf Hf O O Hf Hf O O O Hf O O Hf O O Hf O O O O O Hf Hf O O Hf O O Hf O O Hf Hf O O O O O O O O O O O Hf O O O Sc O O O O O Gd Gd Sc O", "tags": "0001100000110101011101100110010111110111010011111000110111100100101010101212122222122221221121121121212111221112112121221122122221112112112111221111111111", "positions_angstrom": [[0.76, 0.581, 6.034], [4.452, 4.374, 8.2], [8.65, 3.185, 6.923], [4.947, 4.789, 11.918], [9.149, 4.452, 10.666], [4.683, 7.5, 6.734], [5.706, 1.906, 6.127], [0.191, 9.733, 6.741], [2.17, 0.05, 5.382], [8.631, 1.666, 6.334], [7.256, 6.637, 10.766], [4.288, 7.933, 10.583], [9.533, 9.768, 7.884], [0.779, 6.055, 16.735], [4.379, 6.017, 6.121], [2.209, 7.359, 13.663], [1.183, 1.844, 6.96], [1.623, 0.371, 10.311], [10.348, 3.934, 11.621], [0.909, 3.072, 12.469], [5.341, 3.475, 5.862], [5.615, 9.971, 9.401], [7.227, 3.161, 12.426], [3.704, 10.429, 7.637], [3.813, 7.754, 8.09], [2.946, 0.384, 12.544], [6.948, 8.195, 11.046], [9.352, 4.511, 7.527], [2.787, 3.875, 6.223], [3.649, 6.785, 14.133], [4.206, 8.718, 5.743], [7.766, 0.778, 14.185], [10.083, 9.812, 9.365], [7.647, 4.521, 16.14], [5.357, 9.851, 12.078], [7.655, 6.804, 14.586], [7.197, 1.58, 5.584], [7.871, 3.488, 10.976], [3.238, 4.432, 9.308], [6.175, 5.678, 11.429], [8.646, 0.603, 7.577], [3.965, 4.283, 10.754], [1.56, 3.396, 7.171], [2.054, 3.38, 8.716], [3.14, 7.48, 9.5], [4.31, 5.784, 13.049], [8.047, 5.218, 14.708], [2.762, 1.169, 11.105], [1.796, 8.336, 9.663], [7.62, 7.162, 7.882], [9.89, 1.242, 5.341], [4.726, 0.668, 8.667], [5.544, 9.016, 10.741], [1.407, 4.038, 13.732], [8.622, 8.436, 7.879], [0.839, 9.469, 10.287], [6.997, 6.526, 9.196], [3.963, 1.357, 9.975], [5.605, 3.387, 12.483], [9.582, 4.357, 9.123], [0.354, 4.46, 6.892], [0.301, 9.014, 11.726], [4.675, 0.869, 5.407], [4.265, 4.461, 6.576], [2.142, 2.632, 11.512], [3.661, 10.243, 6.012], [2.629, 5.935, 9.477], [8.454, 5.859, 7.298], [9.669, 5.238, 14.999], [5.608, 1.663, 7.744], [8.731, 5.998, 11.078], [6.298, 7.531, 6.995], [10.512, 3.082, 16.866], [6.603, 1.373, 22.42], [5.998, 8.364, 18.688], [5.165, 1.372, 20.894], [4.134, 1.317, 17.05], [10.42, 4.867, 20.89], [6.277, 10.121, 20.607], [9.048, 4.866, 22.358], [3.751, 6.627, 20.415], [10.415, 1.372, 20.891], [6.256, 0.414, 14.549], [5.163, 8.373, 20.9], [3.749, 10.125, 20.412], [7.75, 10.12, 21.992], [9.01, 3.112, 20.407], [1.562, 6.553, 18.464], [7.753, 6.62, 21.992], [7.754, 3.117, 21.99], [0.714, 8.401, 18.771], [0.165, 4.872, 18.834], [3.792, 8.377, 22.372], [9.464, 5.015, 17.083], [5.427, 4.919, 18.792], [9.003, 6.622, 20.407], [1.469, 10.222, 18.228], [6.852, 10.291, 18.38], [1.351, 8.372, 22.419], [8.527, 6.961, 17.236], [2.5, 6.622, 21.996], [6.625, 3.207, 18.353], [6.286, 3.12, 20.599], [7.966, 4.716, 18.566], [8.539, 1.683, 15.32], [1.482, 3.15, 18.366], [1.037, 3.12, 20.599], [6.609, 4.868, 22.42], [9.402, 1.18, 16.968], [10.43, 7.977, 14.928], [2.63, 1.436, 18.418], [2.502, 3.12, 21.993], [0.651, 0.268, 16.422], [5.556, 10.195, 16.919], [1.03, 6.622, 20.606], [3.286, 7.042, 17.653], [1.028, 10.123, 20.606], [6.898, 6.456, 18.339], [2.498, 10.123, 21.996], [9.044, 8.372, 22.362], [5.627, 6.512, 16.827], [4.585, 8.332, 16.857], [3.793, 1.372, 22.368], [3.758, 3.118, 20.411], [4.023, 4.955, 17.116], [6.278, 6.623, 20.608], [1.357, 4.869, 22.419], [10.414, 8.372, 20.892], [5.169, 4.869, 20.895], [7.874, 1.629, 18.197], [2.752, 3.273, 16.725], [8.385, 9.807, 17.099], [9.0, 10.122, 20.405], [2.664, 4.803, 18.622], [3.415, 1.003, 15.257], [6.604, 8.371, 22.422], [5.233, 3.135, 16.934], [3.282, 5.736, 15.365], [1.351, 1.375, 22.421], [5.491, 1.37, 18.825], [8.651, 8.27, 15.498], [0.137, 1.318, 18.787], [3.797, 4.871, 22.364], [9.043, 1.367, 22.365], [1.019, 6.058, 14.682], [7.77, 4.292, 13.457], [4.408, 8.144, 14.803], [8.72, 9.901, 14.18], [0.453, 1.683, 13.268], [3.141, 9.679, 17.356], [1.561, 2.275, 15.13], [0.629, 9.741, 13.572], [4.546, 10.317, 13.729], [7.729, 1.683, 12.83]]}, "run_times": ["melt and quench of 2 cells with the learned potential PET-MAD, 64 runs (154 atoms): 2,725 to 5,747 s each on 4 vCPUs (AMD EPYC, Intel Xeon).", "r²SCAN relaxation in VASP, 128 runs (154 atoms): 889 to 4,118 s each on 16 vCPUs (AMD EPYC, Intel Xeon).", "HSE06 single point in VASP, 4 runs (154 atoms): 1,072 to 1,148 s each on 16 vCPUs (AMD EPYC, Intel Xeon)."]}